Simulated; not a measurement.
{"formula": "K3HgF7", "space_group": "Cm", "property": "relaxed structure and formation energy", "method": {"name": "r²SCAN", "program": "dft", "known_error": "On oxides and halides in our tests, it missed measured formation enthalpies by 0.07 eV per atom and volumes by 1% on average. Its competing phases and elements may have used any of our builds. Put on one zero, their energies agreed within 0.13 meV per atom in nine of ten, but about one magnetic run in fifty ended in another state."}, "notes": ["The values with spin–orbit coupling rest on a further run, with no atom moved and the spins started along c. All the others leave it out.", "The hull is built from a list of measured and predicted phases of these elements, in the same method. Most of those were relaxed by a learned potential and then loosely by DFT, which in a few left the potential's cell as it was.", "A label such as K1 counts that element's sites, in the structure's order.", "The formation energy is relative to bcc K, solid Hg and F₂ molecules.", "r²SCAN can choose the wrong magnetic order, or give one to a crystal that really has none."], "caution": "Some of these results are doubtful; see the notes after them.", "structure": {"cell": {"a": 7.341, "b": 8.122, "c": 6.753, "beta": 108.38}, "sites": [["K", "2a", 0, 0, 0], ["K", "4b", 0.0182, 0.266, 0.5369], ["Hg", "2a", 0.4912, 0, 0.0466], ["F", "2a", 0.3458, 0, 0.2803], ["F", "2a", 0.635, 0, 0.8182], ["F", "2a", 0.8429, 0, 0.6031], ["F", "4b", 0.1598, 0.3072, 0.2107], ["F", "4b", 0.3159, 0.1781, 0.8569]], "relaxed_in": "r²SCAN", "before_relaxation": {"source": "a calculated one from the Alexandria database", "space_group": "Cm", "cell": {"a": 8.888, "b": 8.46, "c": 6.913, "beta": 121.98}, "sites": [["K", "2a", 0, 0, 0], ["K", "4b", 0.0038, 0.2749, 0.5183], ["Hg", "2a", 0.4979, 0, 0.0157], ["F", "2a", 0.3495, 0, 0.1874], ["F", "2a", 0.6571, 0, 0.8584], ["F", "2a", 0.9743, 0, 0.6197], ["F", "4b", 0.1392, 0.3052, 0.2388], ["F", "4b", 0.3521, 0.1851, 0.7786]]}}, "values": {"formation_energy_eV_per_atom": -2.125, "energy_above_hull_meV_per_atom": 44, "cohesive_energy_eV_per_atom": 2.96, "band_gap_eV": 0.82, "gap_is_direct": false, "least_direct_gap_eV": 0.9, "density_g_per_cm3": 3.92, "volume_Å3_per_atom": 17.37, "magnetic_order": "ferromagnetic", "kind_of_order_is_decided_in_this_method": false, "net_moment_μB_per_formula_unit": 2.0, "formation_energy_with_spin_orbit_eV_per_atom": -2.134, "band_gap_with_spin_orbit_eV": 0.82, "dimensions_of_bonding": 3, "is_polar": true, "nearest_neighbours_Å": {"Hg–F": 2.09, "F–F": 2.42, "K–F": 2.56}, "neighbours": {"K1": "9 F at 2.56 to 3.13 Å [2 more F at 3.60 Å]", "K2": "8 F at 2.61 to 3.02 Å", "Hg": "6 F (4 at 2.09, 1 at 2.13 and 1 at 2.17 Å) [HgF₆ octahedron, angles 85 to 97°]", "F1, F2 and F4": "1 Hg at 2.09 to 2.17 Å and 3 K at 2.57 to 2.93 Å", "F3": "1 F at 2.42 Å and 5 K (1 at 2.56, 2 at 2.62 and 2 at 2.97 Å)", "F5": "1 Hg at 2.09 Å and 4 K (1 at 2.64 and 3 at 2.96 to 3.13 Å)"}, "shortest_distances_of_other_pairs_Å": {"K–Hg": 3.52, "K–K": 3.68}, "lowest_mixture_of_other_formulas": [{"formula": "K2HgF6", "space_group": "P-3m1", "share_of_atoms": 0.818, "formation_energy_eV_per_atom": -2.0, "structure_is_by_analogy": true}, {"formula": "KF", "space_group": "Fm-3m", "share_of_atoms": 0.182, "formation_energy_eV_per_atom": -2.929, "structure_is_from": "the Materials Project"}], "energy_above_that_mixture_meV_per_atom": 44}, "notes_on_the_results": {"notes": ["DFT reaches this structure both by itself and after a learned potential has taken the relaxation's first steps. No distortion of lower symmetry was looked for, except any that an order of spins or orbitals brings, so the crystal may be unstable against one.", "The crystal's relaxation moved far from the starting structure.", "The magnetic order is undecided, since the lowest states are too close to rank with confidence.", "The band gap is indirect, from Γ to the zone-boundary point k = (0, 1, 0). Both edges of the gap belong to the minority spin. The least direct gap within one spin lies at a point near k = (0.28, 0.33, 0.24). Here k is in the reciprocal axes of the conventional cell.", "At its size, the gap in r²SCAN is typically 20 to 40% too narrow, by our tests, and can be under half the real one."]}, "run_times": {"relaxation_and_ground_state": ["The learned potential PET-MAD, first guess at the structure, which DFT may not use (11 atoms): 13 s on 4 vCPUs (AMD EPYC).", "r²SCAN single point, 13 runs (11 atoms): from 12 s (63 k-points, light settings) to 38 s (96 k-points, spin-polarised, light settings) on 4 vCPUs (Intel Xeon), summing to 6.0 min.", "r²SCAN single point, 13 runs (spin-polarised): from 9 s (11 atoms, 200 k-points) to 44 s (44 atoms, 24 k-points, light settings) on 16 vCPUs, summing to 4.4 min.", "r²SCAN relaxation, 4 runs (11 atoms, spin-polarised): from 5 s (45 k-points, 2 steps) to 60 s (100 k-points, 14 steps) on 16 vCPUs, summing to 99 s.", "r²SCAN single point with band energies, 2 runs (11 atoms, 200 k-points, spin-polarised): 35 s (bands at 206 k-points) and 36 s (bands at 50 k-points) on 16 vCPUs (Intel Xeon).", "r²SCAN single point with band energies (11 atoms, 63 k-points, bands at 14 k-points, spin-polarised): 27 s on 4 vCPUs (Intel Xeon).", "r²SCAN+SOC single point with band energies (11 atoms, 63 k-points, bands at 14 k-points): 40 s on 16 vCPUs (Intel Xeon).", "Together these used 2.6 vCPU-hours."]}}